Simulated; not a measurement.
{"material": "amorphous SiO₂/largely crystalline HfO₂ with an oxide layer of 75% Mg and 25% B", "family": "dipole layers between amorphous silica and largely crystalline hafnia", "design": {"dopant": "Mg", "codopant": "B", "share": 25}, "added_cations_1e14_per_cm2": {"B": 1.81, "Mg": 5.44}, "method": "Learned potentials made this structure. NEP89 quenched the two films, and PET-MAD relaxed them, and then, with every mass set to 25 u, melted the middle of the stack at 5000 K, held it at 3200 K for 4.5 ps, cooled it to 1400 K in 9 ps and then to 100 K, and relaxed it. r²SCAN at 500 eV (PAW, Γ point, dipole correction) then relaxed it for up to 12 steps, towards 0.12 eV/Å. Atoms tagged 0 stayed where the potentials put them, and those tagged 2 moved as one body. The undoped stacks' and crystalline oxides' values were calculated beforehand in the DFT code, with the same PAW files. A threshold shift is the vacuum step of a blank, which is the same stack with a layer of HfO₂, less this stack's.", "check_against_measurements": "This method missed its check: for six elements, differences between mean shifts were 0.32 V off, where 0.25 was allowed and predicting no change gives 0.44. That supports a large change's direction, and not its size. The other quantities are unchecked.", "limits": "There is no silicon channel, gate metal or fixed charge, and the layer was put at the interface by hand. The potentials have no explicit long-range electrostatics. PET-MAD's energies favour large dipoles more than r²SCAN's do, so it probably exaggerates differences between layers. The slab's free faces can set its gap. The melt's height is fixed by an assumed volume for each oxide, which the added thickness mostly repeats.", "note": "This is one small glass. Its step scatters from glass to glass by 0.6 to 1.2 V, depending on the layer, so only the mean of many is a prediction. A state's shares are as the DFT code divides it among the atoms, and another division would give other shares.", "zero_of_the_shifts": "The blank only adds HfO₂ to HfO₂, which should shift nothing, yet its vacuum step lies 0.26 ± 0.05 V from that of the stack with no layer, for an unknown cause. So the zero of these shifts is unsure by about that much, and those from the blank were mostly more negative than the measured ones. This layer's mean shift is negative from the blank and positive from the stack with no layer, so the calculation doesn't show which way it moves a threshold.", "threshold_shift_of_all_cells_V": {"mean": -0.248, "standard_error": 0.075, "cells": 127, "mean_from_the_stack_with_no_layer": 0.017}, "r2SCAN": {"vacuum_step_hafnia_less_silica_eV": -1.489, "slab_gap_eV": 3.45, "highest_filled_state_shares": {"O": 0.92, "Si": 0.0, "Hf": 0.01, "Mg": 0.05, "B": 0.02}, "lowest_empty_state_shares": {"O": 0.39, "Si": 0.0, "Hf": 0.61, "Mg": 0.0, "B": 0.0}, "threshold_shift_V": -0.366, "largest_force_left_eV_per_angstrom": 0.073, "dopants": {"B": {"effective_coordination_number": 2.98, "oxygen_bond_angstrom": 1.374, "share_of_its_oxygens_on_Si": 0.33, "share_of_its_oxygens_on_Hf": 0.0}, "Mg": {"effective_coordination_number": 4.26, "oxygen_bond_angstrom": 2.033, "share_of_its_oxygens_on_Si": 0.24, "share_of_its_oxygens_on_Hf": 0.71}}, "Si_O_Si_bridges": 43, "oxygens_on_one_Si": 10, "O_O_bonds": 0}, "structure_from_the_learned_potentials": {"cell_angstrom": [10.5, 10.5, 28.0], "elements": "O O O O O O O O O O Si O O Si O Si O Si Si Si O O Si O Si Si O O O O O O O O O Si Si Si Si O O O O Si Si Si Si O O O O O O Si O Si Si Si O Si Si O O O Si O O O O O O O Hf O O Hf O O O Hf Hf O Hf O Hf Hf Hf Hf O Hf O O Hf O O O Hf Hf Hf O O O O O O O O O O O O Hf Hf O Hf Hf O O O Hf O O Hf O O O O O Hf O O O O O O Hf O O Hf O O O O Hf Mg Mg O Mg Mg O O B Mg O O O O Mg O O B", "tags": "00000010100110011001011100111000000101111111001101010010101110101011111111121122221111221121212211222221111222121122121111112121212212212211222211111111111111111", "positions_angstrom": [[5.554, 1.892, 6.116], [6.562, 4.452, 5.608], [10.26, 9.547, 7.554], [0.335, 1.472, 8.672], [4.855, 10.169, 7.481], [3.696, 0.195, 5.14], [8.116, 4.736, 12.185], [0.95, 10.071, 5.227], [0.959, 8.719, 12.384], [6.982, 8.707, 7.582], [5.445, 3.518, 6.41], [3.898, 6.891, 13.69], [5.051, 9.069, 12.414], [2.313, 3.588, 6.044], [0.058, 5.784, 7.819], [3.479, 7.31, 9.497], [4.681, 1.015, 11.364], [0.138, 5.9, 6.205], [1.889, 1.726, 8.276], [5.171, 5.541, 11.24], [4.656, 7.613, 8.386], [2.998, 8.574, 10.443], [0.026, 9.772, 13.398], [8.141, 3.976, 9.602], [2.177, 0.62, 5.6], [10.296, 10.442, 8.882], [8.645, 3.697, 15.294], [3.138, 9.438, 14.056], [8.19, 2.153, 11.442], [8.821, 9.131, 5.523], [3.919, 3.954, 5.952], [5.776, 3.847, 8.0], [0.394, 7.495, 5.855], [2.238, 0.575, 7.208], [6.264, 9.827, 5.34], [5.593, 10.134, 11.345], [7.304, 8.705, 5.968], [4.337, 8.459, 13.725], [0.947, 5.954, 9.183], [0.29, 6.599, 10.484], [8.91, 0.156, 9.748], [6.071, 5.465, 9.901], [3.838, 6.256, 10.667], [3.138, 1.44, 11.082], [7.601, 5.665, 6.05], [6.919, 4.729, 8.804], [8.499, 0.576, 11.282], [6.147, 6.559, 12.074], [7.612, 5.646, 7.673], [2.237, 6.797, 8.628], [9.173, 5.46, 5.604], [9.653, 0.097, 12.318], [2.057, 3.175, 7.592], [10.387, 9.056, 6.011], [0.745, 9.594, 9.848], [5.102, 0.3, 5.996], [7.32, 5.926, 12.973], [5.566, 8.991, 8.346], [10.286, 3.537, 11.272], [1.739, 9.361, 11.055], [8.678, 3.647, 11.1], [7.103, 7.134, 5.513], [4.871, 4.223, 12.089], [1.957, 2.213, 5.178], [1.335, 3.977, 11.22], [1.336, 4.87, 5.694], [5.68, 9.513, 9.858], [6.584, 5.322, 14.288], [2.925, 1.588, 9.495], [1.602, 4.525, 9.745], [4.194, 4.405, 14.92], [7.119, 10.404, 11.763], [6.238, 3.068, 18.68], [8.063, 1.888, 19.207], [8.351, 7.043, 19.173], [1.351, 7.268, 21.328], [9.648, 6.799, 16.841], [10.253, 4.279, 17.604], [8.35, 5.902, 22.804], [10.101, 4.603, 22.432], [4.853, 2.019, 21.331], [4.853, 5.9, 22.8], [10.083, 6.001, 18.567], [8.729, 9.722, 18.515], [2.637, 3.726, 13.954], [2.593, 0.42, 15.19], [6.599, 9.852, 22.43], [6.604, 4.606, 22.431], [6.411, 1.663, 17.305], [6.927, 0.164, 18.685], [6.599, 8.379, 21.038], [6.761, 9.562, 16.898], [1.35, 2.017, 21.332], [1.367, 6.809, 19.099], [1.35, 8.708, 22.853], [8.349, 0.65, 22.807], [4.969, 8.542, 17.244], [10.453, 0.284, 18.799], [10.099, 9.854, 22.431], [3.102, 3.129, 21.046], [10.101, 3.129, 21.044], [8.348, 8.709, 22.85], [4.854, 3.459, 22.857], [0.797, 0.236, 14.404], [6.832, 2.246, 14.354], [4.908, 7.254, 19.151], [7.684, 4.419, 18.232], [4.847, 0.65, 22.802], [10.101, 8.379, 21.041], [3.101, 8.38, 21.04], [1.579, 9.767, 18.645], [8.35, 7.267, 21.325], [3.222, 5.968, 18.663], [3.544, 9.813, 16.736], [4.85, 7.268, 21.326], [3.102, 4.603, 22.433], [1.494, 1.822, 19.253], [1.352, 5.898, 22.801], [2.213, 0.265, 11.668], [6.609, 6.052, 18.67], [2.439, 4.3, 18.283], [2.41, 2.788, 11.706], [4.998, 6.216, 15.254], [3.775, 6.776, 16.842], [8.352, 3.46, 22.857], [1.309, 3.796, 15.39], [10.098, 5.85, 20.845], [5.019, 9.862, 18.832], [8.351, 2.017, 21.332], [4.725, 1.916, 19.299], [1.35, 3.457, 22.86], [3.093, 0.601, 20.846], [8.551, 1.387, 15.614], [3.101, 5.852, 20.846], [10.096, 0.601, 20.847], [3.203, 0.468, 18.601], [4.85, 8.708, 22.854], [6.598, 0.602, 20.846], [1.365, 2.984, 17.369], [6.458, 6.917, 16.884], [1.348, 0.649, 22.805], [6.602, 5.852, 20.843], [6.604, 3.13, 21.043], [3.099, 9.855, 22.431], [6.808, 0.642, 15.625], [5.686, 3.586, 13.725], [2.779, 1.619, 16.919], [0.804, 6.659, 12.345], [8.848, 2.802, 17.182], [10.385, 1.57, 17.35], [5.322, 8.351, 15.045], [8.064, 2.492, 14.978], [8.297, 8.204, 17.176], [8.173, 7.207, 13.442], [10.316, 6.412, 14.041], [3.336, 1.897, 14.119], [9.687, 8.721, 14.305], [10.025, 5.083, 15.56], [1.664, 4.918, 12.513], [5.068, 4.698, 18.599], [9.406, 7.406, 13.979]]}, "structure_after_r2SCAN": {"cell_angstrom": [10.5, 10.5, 28.0], "elements": "O O O O O O O O O O Si O O Si O Si O Si Si Si O O Si O Si Si O O O O O O O O O Si Si Si Si O O O O Si Si Si Si O O O O O O Si O Si Si Si O Si Si O O O Si O O O O O O O Hf O O Hf O O O Hf Hf O Hf O Hf Hf Hf Hf O Hf O O Hf O O O Hf Hf Hf O O O O O O O O O O O O Hf Hf O Hf Hf O O O Hf O O Hf O O O O O Hf O O O O O O Hf O O Hf O O O O Hf Mg Mg O Mg Mg O O B Mg O O O O Mg O O B", "tags": "00000010100110011001011100111000000101111111001101010010101110101011111111121122221111221121212211222221111222121122121111112121212212212211222211111111111111111", "positions_angstrom": [[5.554, 1.892, 6.116], [6.562, 4.452, 5.608], [10.26, 9.547, 7.554], [0.335, 1.472, 8.672], [4.855, 10.169, 7.481], [3.696, 0.195, 5.14], [8.177, 4.832, 12.044], [0.95, 10.071, 5.227], [1.008, 8.817, 12.379], [6.982, 8.707, 7.582], [5.445, 3.518, 6.41], [4.082, 6.976, 13.693], [5.087, 9.135, 12.313], [2.313, 3.588, 6.044], [0.058, 5.784, 7.819], [3.468, 7.354, 9.489], [4.77, 1.096, 11.28], [0.138, 5.9, 6.205], [1.889, 1.726, 8.276], [5.17, 5.627, 11.27], [4.656, 7.613, 8.386], [3.025, 8.628, 10.428], [0.115, 9.904, 13.401], [8.21, 4.013, 9.526], [2.177, 0.62, 5.6], [10.296, 10.442, 8.882], [9.0, 3.809, 15.131], [3.266, 9.518, 14.036], [8.276, 2.224, 11.369], [8.821, 9.131, 5.523], [3.919, 3.954, 5.952], [5.776, 3.847, 8.0], [0.394, 7.495, 5.855], [2.238, 0.575, 7.208], [6.264, 9.827, 5.34], [5.67, 10.21, 11.291], [7.304, 8.705, 5.968], [4.474, 8.56, 13.681], [0.959, 5.99, 9.158], [0.296, 6.628, 10.454], [8.923, 0.149, 9.755], [6.033, 5.297, 9.965], [3.842, 6.307, 10.666], [3.218, 1.501, 11.035], [7.601, 5.665, 6.05], [6.919, 4.729, 8.804], [8.561, 0.641, 11.276], [6.223, 6.674, 11.946], [7.612, 5.646, 7.673], [2.228, 6.864, 8.609], [9.173, 5.46, 5.604], [9.73, 0.219, 12.32], [2.057, 3.175, 7.592], [10.387, 9.056, 6.011], [0.786, 9.644, 9.846], [5.102, 0.3, 5.996], [7.5, 6.134, 12.764], [5.566, 8.991, 8.346], [10.378, 3.606, 11.25], [1.79, 9.447, 11.049], [8.776, 3.708, 11.014], [7.103, 7.134, 5.513], [4.827, 4.407, 12.275], [1.957, 2.213, 5.178], [1.428, 4.055, 11.188], [1.336, 4.87, 5.694], [5.761, 9.547, 9.83], [6.91, 5.595, 14.172], [2.961, 1.585, 9.455], [1.663, 4.585, 9.7], [4.587, 4.515, 14.95], [7.175, 10.494, 11.773], [6.643, 3.333, 18.482], [8.485, 2.139, 19.014], [8.75, 7.303, 18.996], [1.757, 7.53, 21.142], [10.034, 7.025, 16.691], [10.603, 4.483, 17.418], [8.757, 6.165, 22.618], [10.507, 4.865, 22.247], [5.26, 2.281, 21.145], [5.26, 6.162, 22.614], [10.466, 6.22, 18.386], [9.129, 10.0, 18.318], [3.081, 3.933, 13.757], [2.806, 0.594, 15.079], [7.005, 10.114, 22.244], [7.01, 4.869, 22.245], [6.861, 1.92, 17.106], [7.325, 0.415, 18.503], [7.006, 8.642, 20.852], [7.132, 9.77, 16.73], [1.756, 2.28, 21.146], [1.748, 7.051, 18.927], [1.756, 8.97, 22.667], [8.755, 0.912, 22.622], [5.325, 8.788, 17.089], [10.86, 0.564, 18.611], [10.505, 10.116, 22.245], [3.508, 3.391, 20.861], [10.507, 3.392, 20.859], [8.754, 8.971, 22.664], [5.261, 3.722, 22.671], [0.97, 0.326, 14.369], [7.185, 2.394, 14.189], [5.309, 7.505, 18.984], [8.089, 4.686, 18.074], [5.254, 0.912, 22.617], [10.507, 8.641, 20.855], [3.507, 8.643, 20.855], [1.973, 10.04, 18.445], [8.757, 7.53, 21.14], [3.597, 6.203, 18.518], [3.931, 10.086, 16.575], [5.256, 7.53, 21.14], [3.508, 4.865, 22.247], [1.87, 2.085, 19.069], [1.758, 6.161, 22.615], [2.293, 0.344, 11.653], [7.014, 6.317, 18.489], [2.809, 4.544, 18.123], [2.539, 2.885, 11.617], [5.292, 6.378, 15.213], [4.08, 7.05, 16.731], [8.758, 3.722, 22.672], [1.707, 4.075, 15.208], [10.504, 6.113, 20.659], [5.413, 10.13, 18.658], [8.757, 2.279, 21.147], [5.143, 2.177, 19.106], [1.756, 3.719, 22.674], [3.5, 0.864, 20.66], [8.927, 1.468, 15.381], [3.507, 6.114, 20.661], [10.503, 0.863, 20.662], [3.598, 0.745, 18.419], [5.257, 8.97, 22.668], [7.004, 0.864, 20.661], [1.758, 3.264, 17.14], [6.789, 7.132, 16.696], [1.754, 0.911, 22.619], [7.009, 6.114, 20.657], [7.01, 3.392, 20.858], [3.506, 10.117, 22.245], [7.138, 0.803, 15.427], [6.077, 3.816, 13.735], [3.15, 1.865, 16.736], [0.898, 6.743, 12.27], [9.224, 2.953, 16.986], [10.811, 1.79, 17.104], [5.574, 8.529, 14.901], [8.442, 2.596, 14.791], [8.75, 8.501, 16.93], [8.399, 7.447, 13.01], [10.377, 6.564, 13.927], [3.538, 2.034, 13.962], [9.732, 8.859, 14.301], [10.369, 5.222, 15.392], [1.8, 5.023, 12.442], [5.465, 4.955, 18.395], [9.503, 7.578, 13.806]]}, "run_times": ["melt and quench of 2 cells with the learned potential PET-MAD, 64 runs (161 atoms): 2,740 to 5,607 s each on 4 vCPUs (AMD EPYC, Intel Xeon).", "r²SCAN relaxation, 128 runs (161 atoms): 110 to 922 s each on 16 vCPUs (AMD EPYC, Intel Xeon).", "HSE06 single point, 4 runs (161 atoms): 529 to 701 s each on 16 vCPUs (AMD EPYC, Intel Xeon)."]}